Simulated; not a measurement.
{"formula": "TlSrSeCl", "space_group": "R3m", "property": "orbital make-up of the electronic states", "method": {"name": "r²SCAN+rVV10, with Löwdin's projections of the states", "program": "our DFT code", "known_error": "In our tests on 61 crystals, our DFT code and VASP agreed within 0.05 eV on a centre and 1 point on a share nine times in ten, but another choice of orbitals often changes a share by 10 to 60% of itself, and typically moves a centre by 0.1 eV, or by 0.3 for an early metal's d and 0.7 for a metal's p."}, "notes": ["Our DFT code projects the states on free atoms' orbitals, made orthogonal by Löwdin's method, and our own script averages over energy, so counts and shares are approximate.", "A shell's centre is the mean energy of the middle 80% of its filled states, over all its element's atoms, and its marks are the means around their 10% and 90% points. Its count includes its share of the bonds, so a formally empty shell has one too.", "Energies are from the valence-band top, and states are counted down to −17 eV. A shell may have gaps between its marks, so its centre is a mean and needn't be a level. Weight in a distant band can pull a mark far out, and the centre too.", "The shares of the highest filled and the lowest empty state are means over any states that are degenerate with them. Those within 0.3 eV can differ, since a flatter band nearby can outweigh that state.", "The rest of the states lies in shells that aren't named, such as most elements' outer s, or in no orbital, as between the atoms. At the lowest empty state it is so large that the named shells are a poor description. Most metals' empty p shells aren't projected on, so their neighbours' counts and shares take in part of that weight.", "The empty d shell of Sr is projected on for the shares, and not for the counts.", "The d shell of Sr is wide enough to take in part of the neighbours' states, so its weight in the filled states can be too high.", "These states are calculated without spin–orbit coupling, which would split Se 4p and Tl 6p.", "The remaining notes are on the crystal's structure and ground state.", "Without spin–orbit coupling, the gap in r²SCAN+rVV10 of a halide of Tl or Pb is typically about 10% too narrow.", "With spin–orbit coupling a gap in r²SCAN+rVV10 is usually too narrow, so it needn't be nearer the real one than the gap without."], "values": {"filled_shells": {"Tl 6s": {"electrons_per_atom": 1.9, "centre_eV": -4.03, "lower_mark_eV": -5.0, "upper_mark_eV": -0.5}, "Tl 6p": {"electrons_per_atom": 1.0, "centre_eV": null, "lower_mark_eV": null, "upper_mark_eV": -0.5}, "Se 4p": {"electrons_per_atom": 5.0, "centre_eV": -1.15, "lower_mark_eV": -3.4, "upper_mark_eV": -0.4}, "Cl 3p": {"electrons_per_atom": 5.7, "centre_eV": -3.3, "lower_mark_eV": -3.7, "upper_mark_eV": -2.9}}, "shares_within_0.3_eV_of_the_valence_band_top_percent": {"Se 4p": 56, "Tl 6s": 17, "Sr 4d": 9, "Tl 6p": 7, "Cl 3p": 7, "the rest": 4}, "shares_within_0.3_eV_of_the_conduction_band_bottom_percent": {"Tl 6p": 62, "Se 4p": 12, "Sr 4d": 8, "Cl 3p": 1, "Tl 6s": 1, "the rest": 16}, "shares_of_the_highest_filled_state_percent": {"Se 4p": 55, "Tl 6s": 18, "Cl 3p": 14, "Sr 4d": 5, "Tl 6p": 2, "the rest": 5}, "shares_of_the_lowest_empty_state_percent": {"Tl 6p": 54, "Sr 4d": 2, "the rest": 43}}, "structure": {"cell": {"a": 4.361, "c": 23.339}, "sites": [["Tl", "3a", 0, 0, 0], ["Sr", "3a", 0, 0, 0.1821], ["Se", "3a", 0, 0, 0.5895], ["Cl", "3a", 0, 0, 0.7833]], "relaxed_in": "r²SCAN+rVV10", "starting_structure": "a calculated one from the Alexandria database"}, "ground_state": {"method": "r²SCAN+rVV10", "program": "our DFT code", "energy_above_hull_meV_per_atom": 47, "magnetic_order": "none"}, "notes_on_the_results": {"notes": ["Part of Tl 6p lies far down, among the s bands, which pull its lower mark down to −11.8 eV, and can pull its centre too, which comes out at −2.99 eV, so neither is given as a value."]}, "run_times": {"this_property": ["Our DFT code, r²SCAN+rVV10 single point with density of states, 2 runs (4 atoms, 7×7×7 k-mesh, 15×15×15 k-mesh for the density of states): 26 to 32 s each on 16 vCPUs (Intel Xeon).", "Of these, the runs added for the analysis of the shells (methods run: r²SCAN+rVV10) used 8.5 vCPU-minutes.", "Of these, the runs added for the analysis of the band edges (methods run: r²SCAN+rVV10) used 6.9 vCPU-minutes.", "A calculation may also rest on runs that weren't added for it."]}}